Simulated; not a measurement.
{"formula": "SrAg2RuF8", "space_group": "P2/m", "property": "electric field gradients and quadrupole couplings", "method": {"name": "r²SCAN", "program": "dft", "known_error": "In our tests on 74 crystals, none a known magnet or with a U, 83 quadrupole couplings lay typically 10% from the measured ones, but small ones can be far off, and in four salts with nearly degenerate d orbitals Fe's Mössbauer splittings were mostly 1.6 to 3 times too large."}, "notes": ["The gradients are for atoms at rest. Vzz is the tensor's principal value of largest size. A coupling is the size of eQVzz/h, for the isotope's tabulated quadrupole moment Q (Stone, IAEA, INDC(NDS)-0833, 2021). A site's number counts its element's sites in the structure's order.", "The gradients are those of the magnetic state, whose order, uneven filling of the orbitals or slight distortion can give a site a gradient or an asymmetry that the structure's symmetry forbids. Where it makes a site's atoms differ, the largest is given. An NQR line leaves out the hyperfine field of that order, which would split it.", "The remaining notes are on the crystal's structure and ground state.", "r²SCAN can choose the wrong magnetic order, or give one to a crystal that really has none."], "caution": "The crystal's structure or ground state is in some doubt; see the notes after the results.", "structure": {"cell": {"a": 4.287, "b": 7.45, "c": 5.586, "beta": 95.43}, "sites": [["Ag", "2i", 0, 0.2512, 0], ["Sr", "1g", 0.5, 0, 0.5], ["Ru", "1h", 0.5, 0.5, 0.5], ["F", "2m", -0.003, 0, 0.2575], ["F", "2n", 0.1254, 0.5, 0.2922], ["F", "4o", 0.3946, 0.2997, 0.7064]], "relaxed_in": "r²SCAN", "starting_structure": "a calculated one from the Alexandria database"}, "values": {"sites": {"Ag": {"Vzz_1e21_V_per_m2": 8.83, "asymmetry": 0.03}, "Sr": {"Vzz_1e21_V_per_m2": -7.14, "asymmetry": 0.74, "isotope": "87Sr", "quadrupole_coupling_size_MHz": 52.6, "highest_NQR_line_MHz": 8.38}, "Ru": {"Vzz_1e21_V_per_m2": 17.2, "asymmetry": 0.32, "Vzz_axis": "towards a neighbouring F", "isotope": "101Ru", "quadrupole_coupling_size_MHz": 192, "highest_NQR_line_MHz": 56.4}, "F1": {"Vzz_1e21_V_per_m2": 2.31, "asymmetry": 0.42}, "F2": {"Vzz_1e21_V_per_m2": 12.0, "asymmetry": 0.21}, "F3": {"Vzz_1e21_V_per_m2": 13.4, "asymmetry": 0.09}}}, "ground_state": {"method": "r²SCAN", "program": "dft", "energy_above_hull_meV_per_atom": 45, "magnetic_order": "antiferromagnetic"}, "notes_on_the_results": {"notes": ["By Löwdin's projections, Ru's d orbitals hold 5.89 electrons, and dxy + dx²−y² − (dxz + dyz)/2 − dz² is +0.69, with z along the axis of Vzz. These counts move charge from anions to cations, so they compare only between sites with like neighbours, and to about 0.03 electron. A positive imbalance makes Vzz more positive, but uneven p orbitals, which aren't counted, often outweigh it.", "The remaining notes are on the crystal's structure and ground state.", "Without a U, the gap in r²SCAN of a compound with moments on an open d shell can be several times too narrow.", "The ground state leaves out spin–orbit coupling, which is strong on Ru, and can change or remove the moments, and with them the order and any gap."]}, "run_times": {"this_property": ["r²SCAN single point with electric field gradients (24 atoms, 120 k-points, spin-polarised): 30 s on 16 vCPUs (AMD EPYC).", "r²SCAN single point (24 atoms, 120 k-points, spin-polarised): 43 s on 16 vCPUs (AMD EPYC).", "Together these used 19 vCPU-minutes."]}}